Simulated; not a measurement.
{"formula": "Zn2P2S6", "space_group": "C2/m", "property": "relaxed structure and ground state", "method": {"name": "PBE+D3", "program": "dft", "in_general": "The crystal is relaxed with density functional theory in a plane-wave PAW code, using PBE+D3, with spin. That is PBE, a GGA functional, with the D3(BJ) correction for dispersion forces. DFT starts from a learned potential's guess (PET-MAD or PET-OMat) where that lies near the starting structure, and from the starting structure too where the guess goes far. A few collinear magnetic orders are tried wherever a moment survives, and the relaxation keeps the starting symmetry unless such an order lowers it. All this is at 0 K, for perfectly ordered crystals, without zero-point energy, spin–orbit coupling or a Hubbard U."}, "notes": ["Its formula, as written here, counts as 2 formula units."], "structure": {"cell": {"a": 5.927, "b": 10.265, "c": 6.666, "beta": 107.04}, "sites": [["Zn", "4g", 0, 0.1677, 0], ["P", "4i", 0.4428, 0, 0.8272], ["S", "4i", 0.2491, 0, 0.2508], ["S", "8j", 0.2496, 0.3334, 0.2528]], "relaxed_in": "PBE+D3", "starting_structure": "a calculated one from the Materials Project", "before_relaxation": {"space_group": "C2/m", "cell": {"a": 6.011, "b": 10.41, "c": 7.493, "beta": 105.37}, "sites": [["Zn", "4g", 0, 0.167, 0], ["P", "4i", 0.4493, 0, 0.847], ["S", "4i", 0.245, 0, 0.2236], ["S", "8j", 0.2384, 0.3355, 0.2238]]}}, "values": {"volume_Å3_per_atom": 19.39, "density_g_per_cm3": 3.3, "formation_energy_eV_per_atom": -0.445, "band_gap_eV": 2.03, "least_direct_gap_eV": 2.39, "magnetic_order": "none"}, "notes_on_the_results": {"notes": ["Relaxed Zn₂P₂S₆ (its formula unit is taken as ZnPS₃): space group C2/m, 10 atoms in the primitive cell, 19.39 Å³ per atom, 3.30 g/cm³", "Neighbours: Zn has 6 S (2 at 2.54 and 4 at 2.55 Å) [ZnS₆ octahedron, angles 84 to 96°]. P has 3 S at 2.04 Å and 1 P at 2.20 Å. S1 has 1 P at 2.04 Å and 2 Zn at 2.55 Å. S2 has 1 P at 2.04 Å and 2 Zn at 2.54 and 2.55 Å. The shortest Zn–Zn distance is 3.41 Å.", "The strongest bonds, judged by their lengths, form layers, and the shortest contact between those is P–S at 3.67 Å.", "Formation energy: −0.445 eV per atom, from hcp Zn (space group P6_3/mmc), black P (space group Cmce; measured enthalpies usually start from red P or else from white P, which lies higher) and orthorhombic S₈ (space group Fddd).", "Magnetism: no moments survive from a start with parallel spins.", "Band gap (PBE+D3): 2.03 eV, indirect, from a point near k = (0.33, 1, −0.4) to Γ. The least direct gap is 2.39 eV, at a point near k = (0.28, 1, −0.31). Here k is in the reciprocal axes of the conventional cell."]}, "run_times": {"this_calculation": ["PBE+D3 single point (10 atoms, 48 k-points, spin-polarised): 6 s on 4 vCPUs (AMD EPYC).", "PBE+D3 relaxation (10 atoms, 48 k-points, 9 steps): 16 s on 4 vCPUs (Intel Xeon).", "PBE+D3 relaxation (10 atoms, 192 k-points, 2 steps): 7 s on 16 vCPUs (AMD EPYC).", "PBE+D3 single point with band energies, 5 runs (10 atoms, 48 k-points): from 4 s (bands at 17 k-points) to 12 s (bands at 119 k-points) on 4 vCPUs (AMD EPYC), summing to 30 s.", "s-dftd3, D3 dispersion energies at several volumes (10 atoms): 1 s on 4 vCPUs (Intel Xeon).", "Together these used 5.4 vCPU-minutes."]}}